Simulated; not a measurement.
{"formula": "BN", "space_group": "P6_3/mmc", "property": "point defect", "of": {"defect": "Y on B's site"}, "method": {"name": "HSE06 supercell at one k-point, with the atoms relaxed from where r²SCAN+rVV10 left them after a search in PBEsol, and corrected for its size", "program": "VASP 6.6.1, with our DFT code for the band gap and the permittivities, and pydefect 0.10.1 for the correction", "known_error": "This sort of defect wasn't checked systematically, but donors' levels deeper than 0.1 eV were 0.3 eV from measured ones on average, and anion vacancies' 0.5 eV; those tests had no relaxation in the hybrid. This method failed a later check on impurities of many sorts, though it would have passed without the cases in Ge. It missed 11 of 52 measured levels, and we allowed at most a fifth. With each missed one put at a band edge, it was off by 17% of the gap on average, and a guess of mid-gap by 24%. That leaves out 54 more, which it hadn't settled or hadn't been run for. Of the 33 in hosts other than Ge it missed 2, and was off by 9%, against that guess's 24%."}, "notes": ["Charges from +2 to −2 were calculated, in a supercell of 96 atoms whose images lie 9.9 Å apart. There, at one mean-value k-point, away from Γ, VASP relaxed 14 defect structures with PBEsol, and then, with r²SCAN+rVV10, the best at each charge that the defect held. A relaxation stops, often at its first step in the second functional, once it is predicted to gain under 4 meV more in the first or 8 meV in the second, and that gain is counted. One that runs out of steps may have up to 50 meV left. The size correction (after Kumagai and Oba) uses a static permittivity of 3.2 to 6.3 by axis.", "An electron that might trap itself beside it wasn't sought. Only the nearest neighbours are listed, so longer bonds may be left out.", "The remaining notes are on the crystal's structure and ground state.", "The gap in r²SCAN+rVV10 is typically 20 to 30% too narrow, by our tests."], "caution": "Some of these results are doubtful; see the notes after them.", "values": {"stable_charges": null, "transition_levels": null}, "structure": {"cell": {"a": 2.501, "c": 6.526}, "sites": [["B", "2c", "1/3", "2/3", 0.25], ["N", "2d", "1/3", "2/3", 0.75]], "relaxed_in": "r²SCAN+rVV10", "starting_structure": "a measured one from the Crystallography Open Database"}, "ground_state": {"method": "r²SCAN+rVV10", "program": "our DFT code", "energy_above_hull_meV_per_atom": 0, "magnetic_order": "none"}, "notes_on_the_results": {"notes": ["The defect's levels aren't settled, since at a charge of −2 the whole cell rearranged. Started from the same rearrangement, the perfect supercell gains nothing that matters in PBEsol, so the rearrangement is the defect's own, and reaches too far for this cell. The study goes on without counting those runs of the defect, so none of the numbers below is settled. That leaves no calculated state at a charge of −2, though one there may be stable. It may lie far lower, so any formation energy below may be far too high, and any charge beyond those that were calculated is a guess.", "VASP then relaxed the perfect cell and six of the defect's structures in HSE06, on the same lattice but without dispersion forces. The perfect cell's atoms hardly moved. The valence-band top is the perfect cell's highest level, moved by r²SCAN's step from its k-point to the true top, and the gap of 5.5 eV is HSE06's by our DFT code.", "As the Fermi level rises through the gap, the defect's charge goes from +1 to 0, then −1. (+1/0) lies 0.65 eV above the valence-band top and 4.87 eV below the conduction-band bottom. (0/−1) lies 5.17 eV above the valence-band top and 0.35 eV below the conduction-band bottom.", "Counting from the valence-band top, the study from r²SCAN+rVV10's energies, in the same gap, has (+1/0) at 1.14 eV; (0/−1) at 5.11 eV. That study's energy at a charge of +1 isn't plain r²SCAN's, whose self-interaction tends to spread a carrier. The trapped hole's energy is taken from its orbital, as calculated in the same structure without that carrier.", "At a charge of 0, it has 4 N at 2.08 to 2.53 Å, where B had 3 N at 1.44 Å, and lies 1.1 Å off the site. At a charge of −1, with one unpaired electron and 70% of the atoms' spin on one Y and one B, it has 4 N at 2.11 to 2.49 Å, where B had 3 N at 1.44 Å, and lies 1.1 Å off the site. At a charge of +1, with one unpaired electron and 60% of the atoms' spin on one N, it has 4 N at 2.10 to 2.48 Å, where B had 3 N at 1.44 Å, and lies 1.4 Å off the site.", "The defect's own relaxation in HSE06 gained 0.03 eV at +2, 0.02 eV at +1, 0.02 eV at 0 and 0.02 eV at −1. With self-interaction taken out, the study in r²SCAN traps a hole 1.14 eV from the valence-band top, at a charge of +1. Methods can differ by half an eV or more on such a carrier, even on one structure.", "At a charge of +1 the defect can capture an electron from the conduction-band bottom, which frees 4.87 eV. Its luminescence isn't settled, since its levels aren't, so these numbers are only for information. The atoms then move, by 5.3 amu^½ Å in mass-weighted distance, and give 0.70 eV to phonons, so the emission peaks at 4.17 eV. Of that relaxation, 0.13 eV is the correction for the cell's size, mostly for the ions' polarisation beyond it. The motion and its forces are only those within the cell. By the forces that set off that motion, the phonons' mean energy is 108 meV, and so the Huang–Rhys factor is 6.5. That makes the band 0.65 eV wide at half its height in the cold, and 0.66 eV at 300 K. The two states' parabolas cross 6.2 eV up, which is the classical barrier to capture without light. Any error in HSE06's gap passes into these energies.", "At a charge of −2 at least one starting structure didn't settle, or rearranged the whole cell, and is left out.", "These further numbers aren't settled. A state at a charge of −2 isn't counted, since the whole cell rearranged before the hybrid's own relaxation. If it is counted, then by HSE06's own states, at +2, +1, 0, −1 and −2, (0/−2) lies 1.16 eV below the conduction-band bottom.", "No functional gave this defect settled charges or levels, so there are none to compare. The defect wasn't calculated in DD-RSH-CAM.", "Across a series of dopants on B's site in this crystal, r²SCAN+rVV10, HSE06 and DD-RSH-CAM mostly agree on the trend of the levels that all three give as values. Among 12 dopants, 66 pairs of those levels have the same charges and lie at least 5% of the gap apart in some functional, and all three put 54 of these pairs in the same order. That leaves out any level that one of them doesn't settle, on which they may agree less. On whether a dopant can turn positive, negative, both or neither anywhere in the gap, they agree for 9 of the 9 whose stable charges all three give."]}, "run_times": {"this_property": ["Our DFT code, r²SCAN single point, 2 runs (4 atoms): 3 s (324 k-points) and 7 s (1,350 k-points) on 4 vCPUs.", "Our DFT code, r²SCAN single point with band energies, 4 runs (4 atoms): from 2 s (720 k-points, bands at 4 k-points) to 4 s (324 k-points, bands at 140 k-points) on 4 vCPUs, summing to 12 s.", "Our DFT code, HSE06 single point with band energies (4 atoms, 192 k-points, bands at 6 k-points): 12 s on 16 vCPUs (AMD EPYC).", "Our DFT code, r²SCAN DFPT Γ-point phonons, permittivity and Born charges with their ground state (4 atoms, 324 k-points, further k-points of its own for the field's response): 8 s on 4 vCPUs (Intel Xeon 6975P-C).", "pydefect, finite-size charge corrections, 28 runs: 2 to 7 s each on 4 vCPUs (AMD EPYC), summing to 83 s.", "Its runs, timed or not, include those on the perfect crystal, and the semilocal search for the defect's structures."]}}